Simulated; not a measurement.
{"formula": "Rb2Pt3US6", "space_group": "Fmmm", "property": "band gap", "method": {"name": "HSE06, without phonons or spin–orbit coupling", "program": "dft", "known_error": "We have no test on such magnets, and in our tests on four magnetic dioxides of actinides HSE06 missed the measured gap by 0.3 eV on average."}, "notes": ["The least direct gap is taken within one spin.", "HSE06's band edges were sought on its k-mesh, at points where the ground state's bands lie at or near their edges, and where its own levels pointed to a narrower gap. So a place that symmetry doesn't fix is usually taken from those bands, and is only rough.", "Spin–orbit coupling, which is left out, splits a partly filled f shell, and may change this gap markedly.", "Coordinates of k are in the reciprocal axes of the conventional cell.", "The remaining notes are on the crystal's structure and ground state.", "A partly filled 5f shell has several states in r²SCAN, and a calculation can end in one that is up to 0.1 eV per atom above the lowest, with another gap and another ranking of the magnetic orders.", "The ground state's moments on uranium are the spins alone, without the orbital moments that spin–orbit coupling brings. The real moments on uranium, and their order, may be quite different, or they may vanish.", "r²SCAN puts the filled 5f levels of uranium too high and the empty ones too low, so the real gap may be much wider than r²SCAN's.", "r²SCAN can choose the wrong magnetic order, or give one to a crystal that really has none."], "caution": "The crystal's structure or ground state is in some doubt; see the notes after the results.", "structure": {"cell": {"a": 9.819, "b": 14.603, "c": 17.011}, "sites": [["Rb", "8f", 0.25, 0.25, 0.25], ["Rb", "8h", 0, 0.1868, 0], ["Pt", "8g", 0.3265, 0, 0], ["Pt", "16n", 0.1633, 0, 0.1609], ["U", "8i", 0, 0, 0.3333], ["S", "16m", 0, 0.1092, 0.2001], ["S", "32p", 0.1943, 0.1098, 0.3997]], "relaxed_in": "r²SCAN", "starting_structure": "a measured one from the Crystallography Open Database"}, "values": {"band_gap_eV": 2.14, "gap_type": "between opposite spins", "valence_top_at": "near k = (0.67, 0, 0)", "conduction_bottom_at": "near k = (0.34, 0, 1)", "least_direct_gap_eV": 2.2, "least_direct_gap_at": "near k = (0.34, 0, 1)", "band_gap_with_spin_orbit_eV": null}, "ground_state": {"method": "r²SCAN", "program": "dft", "energy_above_hull_meV_per_atom": 0, "band_gap_eV": 0.4, "band_gap_with_spin_orbit_eV": 0.38, "magnetic_order": "ferromagnetic", "kind_of_order_is_decided_in_this_method": false}, "notes_on_the_results": {"notes": ["The valence top is in the minority spin, and the conduction bottom in the other.", "HSE06 with spin–orbit coupling isn't set up here for magnets. The change that the coupling makes in r²SCAN would leave a gap of 2.12 eV, but what it does to this partly filled shell there needn't hold in HSE06.", "The remaining notes are on the crystal's structure and ground state.", "The magnetic order is undecided, since the lowest states are too close to rank with confidence.", "The gap depends on the order: in r²SCAN and on the same k-points, another state, with opposed spins and no net moment, has a gap that is 0.06 eV wider.", "A run with spin–orbit coupling can settle in several states, so it was started both afresh and from the saved density of a run without the coupling. The start from the density gives the values with the coupling, since it ended 91 meV per uranium atom below the fresh start, which had a gap of 0.09 eV. These starts can't rule out a still lower state. Each run that read the density was on the DFT code, and its time includes a repeat of the run that saved it."]}, "run_times": {"this_property": ["HSE06 single point with band energies, 2 runs (24 atoms, 3×3×3 k-mesh, bands at 5 k-points, spin-polarised): 7.7 to 7.8 min each on 32 vCPUs (AMD EPYC).", "PBEsol+U single point, 2 runs (24 atoms, 4 k-points, spin-polarised): 20 to 47 s each on 4 vCPUs (AMD EPYC).", "PBEsol+U search for the lowest filling of the orbitals (24 atoms, 4 k-points, spin-polarised, light settings): 2.5 min on 4 vCPUs (AMD EPYC).", "Together these used 8.5 vCPU-hours."]}}